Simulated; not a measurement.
{"formula": "CsPb2F7", "space_group": "Cmmm", "property": "relaxed structure and formation energy", "method": {"name": "r²SCAN", "program": "dft", "known_error": "On oxides and halides in our tests, it missed measured formation enthalpies by 0.07 eV per atom and volumes by 1% on average. Its competing phases and elements may have used any of our builds. Put on one zero, their energies agreed within 0.13 meV per atom in nine of ten, but about one magnetic run in fifty ended in another state."}, "notes": ["A learned potential took the relaxation's first steps, and DFT finished it. No distortion of lower symmetry was looked for, except any that an order of spins or orbitals brings, so the crystal may be unstable against one.", "The values with spin–orbit coupling rest on a further run, with no atom moved. All the others leave it out. In our tests on four compounds of Pb, formation energies lay 0.12 eV per atom below measured enthalpies on average without the coupling, and 0.03 below with it.", "The hull is built from a list of measured and predicted phases of these elements, in the same method. Most of those were relaxed by a learned potential and then loosely by DFT, which in a few left the potential's cell as it was.", "Without spin–orbit coupling, which lowers free atoms of Tl, Pb, Bi and Po, the cohesive energy is too high.", "The states at the Fermi level are averaged over about 0.1 eV.", "A label such as F1 counts that element's sites, in the structure's order.", "The formation energy is relative to bcc Cs, fcc Pb and F₂ molecules.", "Our list of phases has no other structure of this formula, so none was compared."], "caution": "Some of these results are doubtful; see the notes after them.", "values": {"formation_energy_eV_per_atom": -2.427, "energy_above_hull_meV_per_atom": 85, "cohesive_energy_eV_per_atom": 3.67, "band_gap_eV": 0.0, "states_at_fermi_level_per_eV_per_atom": 0.24, "unenhanced_sommerfeld_coefficient_mJ_per_K2_per_mol_of_atoms": 0.55, "density_g_per_cm3": 5.97, "volume_Å3_per_atom": 18.92, "magnetic_order": "none", "formation_energy_with_spin_orbit_eV_per_atom": -2.358, "band_gap_with_spin_orbit_eV": 0.0, "states_at_fermi_level_with_spin_orbit_per_eV_per_atom": 0.24, "dimensions_of_bonding": 3, "is_polar": false, "nearest_neighbours_Å": {"Pb–F": 2.24, "Cs–F": 3.14}, "neighbours": {"Cs": "10 F (8 at 3.14 and 2 at 3.51 Å)", "Pb": "7 F (2 at 2.24, 1 at 2.25 and 4 at 2.31 Å) [PbF₇ pentagonal bipyramid]", "F1": "2 Pb at 2.25 Å (180° apart)", "F2": "2 Pb at 2.24 Å (174° apart) and 1 Cs at 3.51 Å", "F3": "2 Pb at 2.31 Å (113° apart) and 2 Cs at 3.14 Å"}, "shortest_distances_of_other_pairs_Å": {"Pb–Pb": 3.85}, "lowest_mixture_of_other_formulas": [{"formula": "Pb3F8", "space_group": "Pna2_1", "share_of_atoms": 0.55, "formation_energy_eV_per_atom": -2.394, "structure_is_by_analogy": true}, {"formula": "Cs2PbF6", "space_group": "P-3m1", "share_of_atoms": 0.45, "formation_energy_eV_per_atom": -2.656, "structure_is_by_analogy": true}], "energy_above_that_mixture_meV_per_atom": 85}, "structure": {"cell": {"a": 7.203, "b": 11.738, "c": 4.475}, "sites": [["Cs", "2a", 0, 0, 0], ["Pb", "4j", 0, 0.3082, 0.5], ["F", "2c", 0.5, 0, 0.5], ["F", "4i", 0, 0.2986, 0], ["F", "8q", 0.1874, 0.1482, 0.5]], "relaxed_in": "r²SCAN", "before_relaxation": {"source": "a calculated one from the Alexandria database", "space_group": "Cmmm", "cell": {"a": 7.301, "b": 11.953, "c": 4.536}, "sites": [["Cs", "2a", 0, 0, 0], ["Pb", "4j", 0, 0.309, 0.5], ["F", "2c", 0.5, 0, 0.5], ["F", "4i", 0, 0.3017, 0], ["F", "8q", 0.1868, 0.1485, 0.5]]}}, "notes_on_the_results": {"notes": ["Through its 7 F, Pb shares edges with 2 Pb, and corners with 3 Pb. That count leaves out Cs.", "The relaxed crystal is itself among the listed phases, one from Alexandria.", "No lower state came from starting with parallel or opposed spins.", "Its electrons could fill whole bands, but these overlap the next by at least 1.32 eV.", "In our runs, under 1% of the halogen-rich crystals that began from a measured structure were metals without moments. So the real crystal may distort, split its valences or take moments, and have a gap, though HSE06 seldom opened one in such a metal's own structure."]}, "run_times": {"relaxation_and_ground_state": ["The learned potential PET-MAD, first guess at the structure, which DFT may not use (10 atoms): 16 s on 4 vCPUs (AMD EPYC).", "r²SCAN single point, 10 runs: from 8 s (10 atoms, 96 k-points, light settings) to 25 s (10 atoms, 539 k-points) on 4 vCPUs (Intel Xeon), summing to 2.4 min.", "r²SCAN single point (20 atoms, 64 k-points, spin-polarised, light settings): 9 s on 16 vCPUs (Intel Xeon).", "r²SCAN relaxation, 2 runs (10 atoms): 13 s (224 k-points, 5 steps) and 14 s (539 k-points, 4 steps) on 16 vCPUs (Intel Xeon).", "r²SCAN single point with band energies (10 atoms, 252 k-points, bands at 211 k-points): 4 s on 16 vCPUs (AMD EPYC).", "r²SCAN single point with density of states (10 atoms, 147 k-points, 1,176-point k-mesh for the density of states): 12 s on 16 vCPUs (Intel Xeon).", "r²SCAN+SOC single point with density of states (10 atoms, 147 k-points, 1,176-point k-mesh for the density of states): 33 s on 16 vCPUs (Intel Xeon).", "Together these used 33 vCPU-minutes."]}}